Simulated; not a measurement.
{"material": "amorphous Mg₂Y₂O₅ on InGaAs₂", "family": "amorphous insulators on silicon, germanium and other cubic channels", "design": {"channel": "InGaAs2", "host": "Y", "guest": "Mg", "share": 0.5, "nitrogen": 0}, "what": "one periodic stack of amorphous Mg₂Y₂O₅ and InGaAs₂(001), with two interfaces", "formula": "Ga24In24Mg34Y34As40O97", "method": "A stack is periodic, with two abrupt interfaces on InGaAs₂(001), and has no native oxide, interlayer, hydrogen or fixed charge. Both of the channel's faces end in Ga and In. The insulator has just enough extra anions to take the electrons of the faces' cut bonds. The channel is an unstrained, ordered cell of eight atoms, and not a random alloy. The insulator was melted and quenched between the faces by the learned potential PET-MAD, with every mass set to 25 u, under restraints that keep the channel whole, its back bonds free of anions, the anions apart and the film unpolarised. Then r²SCAN relaxed it for up to about eight steps at one k-point, with the channel's inner planes held, and lined up the two sides by the potentials at their atoms. The insulator's edges are medians over 6 cells of the glass alone, which PET-MAD quenched and r²SCAN relaxed. They are from PBE0 with 1/ε∞ of exact exchange, in one snapshot of PET-MAD's zero-point and 300 K vibrations. The channel's edges are HSE06's at r²SCAN's lattice, with the valence edge raised as spin–orbit coupling raises r²SCAN's. The code is our DFT code, but for the channel's lattice and spin–orbit shift and the glass's ε∞, which are VASP's.", "check_against_measurements": {"summary": "This method failed its check, against internal photoemission from one group on 12 channels and photoemission from seven groups on silicon. Between channels, a change in the insulator's conduction edge over the channel's valence edge was 0.68 eV off (root mean square), where 0.5 was allowed and predicting no change gives 0.70. A change of insulator was 0.69 eV off for electrons, against 0.64, and 0.87 for holes, against 0.92. Without silica, both were about twice as far off as predicting no change. Against internal photoemission, the conduction edges of insulators other than silica lay 0.5 eV too low on silicon, on average, and 0.5 eV too high on germanium. Barriers for holes were 0.7 eV too high on average, and Al₂O₃'s and HfO₂'s on silicon 0.9 to 2.3 eV too high. Nine of the alloy channels weren't compared, SiGe among them. The channel's gap, which the barrier for electrons subtracts, is unchecked, as are the density, the permittivity and the bonds.", "properties": {}}, "caveats": ["The potential feels no long-range field, and it sets where the ions near the interface end up, and so the interface's dipole. Melting eight pairs again in r²SCAN moved their mean barriers by up to 0.7 eV, and the standard errors leave that out.", "A stack has a gap if r²SCAN gives it over 0.3 eV at its one k-point. The others are averaged in, and the mean is unsound if they are the majority.", "By our own rule, a cell is partly crystallised if its cations' strongest Bragg peak is over half a perfect crystal's. Glassy ones have 0.15 to 0.4 of it, and some lie between.", "The hybrid's gaps of these glasses can miss those of real films by about 2 eV either way. Silica's is 9.9 eV against a measured 8.9 (Afanas'ev and Stesmans, 2000)."], "this_stack": {"electron_barrier_ev": 2.056, "hole_barrier_ev": 3.096, "r2scan_gap_at_one_k_point_ev": 1.49}, "mean_of_all_stacks": {"electron_barrier_ev": 2.428, "hole_barrier_ev": 2.721, "percent_with_a_gap": 100.0}, "partly_crystallised": false, "strongest_bragg_peak_of_the_cations": 0.209, "mean_atom_of_the_channel_faces": {"bonds_to_insulator_anions": 2.312, "bonds_to_insulator_cations": 0.625, "bonds_along_the_face": 0.0, "share_with_under_four_bonds": 0.0}, "largest_force_left_ev_angstrom": 0.133, "quench_ps": 14.7, "structure_from_learned_potential": {"lattice_angstrom": [[11.782, 0.0, 0.0], [0.0, 11.782, 0.0], [0.0, 0.0, 32.699]], "sites_fractional": [["Ga", 0.032, 0.0203, 0.4445], ["In", 0.2268, 0.2586, 0.4627], ["Ga", 0.0512, 0.5257, 0.4433], ["In", 0.2463, 0.7468, 0.4666], ["Ga", 0.5078, 0.0707, 0.4591], ["In", 0.7652, 0.2806, 0.4538], ["Ga", 0.5349, 0.5433, 0.4467], ["In", 0.7506, 0.7773, 0.4482], ["As", 0.1325, 0.3769, 0.4028], ["As", 0.3814, 0.1543, 0.4083], ["As", 0.1298, 0.8688, 0.4071], ["As", 0.3905, 0.6501, 0.4087], ["As", 0.6231, 0.3886, 0.4047], ["As", 0.8928, 0.1408, 0.4064], ["As", 0.6107, 0.9094, 0.4113], ["As", 0.897, 0.6428, 0.4066], ["Ga", 0.0066, 0.2571, 0.359], ["In", 0.2609, 0.0073, 0.3633], ["Ga", 0.0089, 0.7596, 0.3593], ["In", 0.2662, 0.5135, 0.3609], ["Ga", 0.5032, 0.257, 0.3604], ["In", 0.7572, 0.01, 0.3614], ["Ga", 0.5069, 0.7633, 0.3616], ["In", 0.7614, 0.5117, 0.3602], ["As", 0.1151, 0.125, 0.3153], ["As", 0.385, 0.375, 0.3153], ["As", 0.1151, 0.625, 0.3153], ["As", 0.385, 0.875, 0.3153], ["As", 0.6151, 0.125, 0.3153], ["As", 0.885, 0.375, 0.3153], ["As", 0.6151, 0.625, 0.3153], ["As", 0.885, 0.875, 0.3153], ["Ga", 0.0, 0.0, 0.2702], ["In", 0.25, 0.25, 0.2702], ["Ga", 0.0, 0.5, 0.2702], ["In", 0.25, 0.75, 0.2702], ["Ga", 0.5, 0.0, 0.2702], ["In", 0.75, 0.25, 0.2702], ["Ga", 0.5, 0.5, 0.2702], ["In", 0.75, 0.75, 0.2702], ["As", 0.1151, 0.375, 0.2252], ["As", 0.385, 0.125, 0.2252], ["As", 0.1151, 0.875, 0.2252], ["As", 0.385, 0.625, 0.2252], ["As", 0.6151, 0.375, 0.2252], ["As", 0.885, 0.125, 0.2252], ["As", 0.6151, 0.875, 0.2252], ["As", 0.885, 0.625, 0.2252], ["Ga", 0.0, 0.25, 0.1802], ["In", 0.25, 0.0, 0.1802], ["Ga", 0.0, 0.75, 0.1802], ["In", 0.25, 0.5, 0.1802], ["Ga", 0.5, 0.25, 0.1802], ["In", 0.75, 0.0, 0.1802], ["Ga", 0.5, 0.75, 0.1802], ["In", 0.75, 0.5, 0.1802], ["As", 0.1151, 0.125, 0.1351], ["As", 0.385, 0.375, 0.1351], ["As", 0.1151, 0.625, 0.1351], ["As", 0.385, 0.875, 0.1351], ["As", 0.6151, 0.125, 0.1351], ["As", 0.885, 0.375, 0.1351], ["As", 0.6151, 0.625, 0.1351], ["As", 0.885, 0.875, 0.1351], ["Ga", 0.9979, 0.0015, 0.0898], ["In", 0.2535, 0.2454, 0.0889], ["Ga", 0.9984, 0.4964, 0.0923], ["In", 0.2575, 0.7441, 0.0891], ["Ga", 0.4988, 0.0035, 0.0883], ["In", 0.7532, 0.246, 0.0875], ["Ga", 0.4973, 0.5019, 0.0892], ["In", 0.7422, 0.7604, 0.0884], ["As", 0.0934, 0.3546, 0.0482], ["As", 0.3893, 0.1265, 0.0394], ["As", 0.1324, 0.8877, 0.0486], ["As", 0.3813, 0.6131, 0.0398], ["As", 0.6155, 0.3789, 0.0433], ["As", 0.8705, 0.1055, 0.0404], ["As", 0.6116, 0.8884, 0.0385], ["As", 0.885, 0.6243, 0.0492], ["Ga", 0.0022, 0.2141, 0.998], ["In", 0.2569, 0.9998, 0.99], ["Ga", 0.021, 0.7431, 0.0144], ["In", 0.2103, 0.4864, 0.0044], ["Ga", 0.5127, 0.2547, 0.9947], ["In", 0.7184, 0.0198, 0.981], ["Ga", 0.5136, 0.7396, 0.9987], ["In", 0.7412, 0.5225, 0.0023], ["O", 0.1757, 0.5781, 0.4751], ["Mg", 0.2941, 0.5335, 0.771], ["O", 0.6682, 0.4277, 0.7276], ["O", 0.8886, 0.1396, 0.8651], ["Mg", 0.515, 0.8737, 0.9022], ["Y", 0.3095, 0.3384, 0.706], ["Mg", 0.0982, 0.7104, 0.6046], ["O", 0.5305, 0.7456, 0.86], ["O", 0.2614, 0.6899, 0.6131], ["Y", 0.2457, 0.9801, 0.8797], ["O", 0.1371, 0.3136, 0.5168], ["O", 0.7598, 0.6819, 0.8842], ["Y", 0.0646, 0.7178, 0.8402], ["Y", 0.9714, 0.9947, 0.8221], ["Y", 0.7608, 0.31, 0.9269], ["Y", 0.0461, 0.2671, 0.7631], ["O", 0.9972, 0.6607, 0.9005], ["O", 0.7109, 0.402, 0.4993], ["Mg", 0.877, 0.5482, 0.8817], ["Y", 0.8131, 0.3299, 0.7052], ["O", 0.9499, 0.5702, 0.8242], ["Mg", 0.4192, 0.6502, 0.708], ["Mg", 0.0283, 0.9735, 0.9493], ["Mg", 0.2866, 0.789, 0.5606], ["Mg", 0.9762, 0.9885, 0.6141], ["Mg", 0.6345, 0.5195, 0.6775], ["Y", 0.5048, 0.1323, 0.91], ["Mg", 0.0566, 0.3116, 0.643], ["O", 0.4053, 0.1563, 0.5995], ["O", 0.4257, 0.0157, 0.5032], ["O", 0.3963, 0.4906, 0.7272], ["Y", 0.1516, 0.7159, 0.9343], ["Mg", 0.6908, 0.7606, 0.8349], ["Y", 0.2954, 0.2791, 0.5618], ["O", 0.1167, 0.8843, 0.6069], ["O", 0.6374, 0.1847, 0.9664], ["Mg", 0.663, 0.0167, 0.6767], ["Y", 0.0311, 0.1883, 0.5514], ["O", 0.1122, 0.1162, 0.9745], ["O", 0.4672, 0.2524, 0.6852], ["Mg", 0.2549, 0.2175, 0.9439], ["O", 0.4794, 0.5056, 0.4991], ["O", 0.7427, 0.6366, 0.6464], ["O", 0.7167, 0.3902, 0.6463], ["O", 0.6045, 0.0824, 0.6264], ["O", 0.651, 0.2323, 0.8777], ["O", 0.9116, 0.1389, 0.7821], ["O", 0.3734, 0.2786, 0.5027], ["Y", 0.5773, 0.737, 0.6404], ["O", 0.8869, 0.0779, 0.5723], ["Mg", 0.4841, 0.8984, 0.734], ["O", 0.9806, 0.2052, 0.703], ["Mg", 0.7307, 0.1016, 0.5892], ["O", 0.4585, 0.3827, 0.5815], ["Mg", 0.2401, 0.0456, 0.7646], ["O", 0.2051, 0.1093, 0.5517], ["O", 0.0473, 0.8353, 0.7909], ["O", 0.8648, 0.3763, 0.8731], ["O", 0.9457, 0.968, 0.4886], ["O", 0.2611, 0.8049, 0.8469], ["O", 0.3987, 0.7054, 0.7761], ["O", 0.632, 0.157, 0.4795], ["O", 0.1895, 0.902, 0.9396], ["Y", 0.5665, 0.5321, 0.7685], ["O", 0.1885, 0.8599, 0.5144], ["O", 0.9917, 0.3488, 0.5876], ["Mg", 0.9897, 0.8642, 0.7346], ["O", 0.4154, 0.4837, 0.8125], ["O", 0.4035, 0.214, 0.8434], ["Y", 0.878, 0.8105, 0.91], ["Mg", 0.2333, 0.0296, 0.602], ["O", 0.2481, 0.4746, 0.5594], ["Mg", 0.4575, 0.8431, 0.8155], ["Y", 0.2346, 0.7945, 0.7704], ["O", 0.8198, 0.7635, 0.5094], ["O", 0.2219, 0.3812, 0.9532], ["O", 0.736, 0.1532, 0.7043], ["O", 0.9593, 0.428, 0.676], ["Mg", 0.353, 0.4517, 0.9277], ["O", 0.0831, 0.1384, 0.6225], ["O", 0.4452, 0.9802, 0.8619], ["O", 0.6776, 0.9818, 0.5496], ["O", 0.2114, 0.1884, 0.7345], ["O", 0.1529, 0.0959, 0.4676], ["Mg", 0.2529, 0.0146, 0.5059], ["O", 0.6364, 0.647, 0.4739], ["O", 0.193, 0.6086, 0.8105], ["Y", 0.545, 0.3338, 0.5199], ["Y", 0.3347, 0.5159, 0.6161], ["O", 0.932, 0.2704, 0.9511], ["Mg", 0.8038, 0.339, 0.5467], ["O", 0.5236, 0.0357, 0.7073], ["O", 0.3477, 0.0675, 0.9374], ["O", 0.1598, 0.9307, 0.7279], ["O", 0.7818, 0.9187, 0.845], ["O", 0.0249, 0.8919, 0.8781], ["O", 0.9215, 0.7158, 0.7175], ["O", 0.8714, 0.228, 0.5081], ["Y", 0.8017, 0.5675, 0.5017], ["Y", 0.6062, 0.625, 0.9174], ["O", 0.5927, 0.654, 0.7158], ["O", 0.9976, 0.6393, 0.642], ["O", 0.8383, 0.9314, 0.7552], ["O", 0.9824, 0.8128, 0.9658], ["O", 0.1281, 0.6402, 0.9925], ["O", 0.4815, 0.7637, 0.9442], ["Y", 0.5647, 0.2832, 0.6233], ["Y", 0.7839, 0.2575, 0.8202], ["Y", 0.2675, 0.8351, 0.6598], ["Mg", 0.7357, 0.8261, 0.5585], ["Mg", 0.8137, 0.5085, 0.7956], ["O", 0.7024, 0.8556, 0.6745], ["O", 0.627, 0.9887, 0.9207], ["Y", 0.0147, 0.2613, 0.8881], ["O", 0.435, 0.2914, 0.9457], ["O", 0.7413, 0.4866, 0.9388], ["O", 0.2163, 0.689, 0.7113], ["Y", 0.7941, 0.0619, 0.5064], ["Mg", 0.7133, 0.9869, 0.7912], ["O", 0.5948, 0.7458, 0.5718], ["O", 0.1466, 0.4442, 0.7491], ["Y", 0.0554, 0.5793, 0.7032], ["O", 0.6234, 0.1347, 0.79], ["O", 0.8821, 0.8457, 0.5903], ["Y", 0.8606, 0.5037, 0.6241], ["O", 0.2724, 0.5958, 0.9089], ["O", 0.1787, 0.1715, 0.8927], ["Y", 0.7311, 0.7633, 0.7391], ["O", 0.433, 0.8066, 0.6848], ["O", 0.376, 0.957, 0.7779], ["Mg", 0.0817, 0.479, 0.8073], ["O", 0.9558, 0.4835, 0.4845], ["Y", 0.1147, 0.0771, 0.6853], ["O", 0.639, 0.6536, 0.9834], ["O", 0.361, 0.9079, 0.5925], ["O", 0.2797, 0.0243, 0.6606], ["Y", 0.492, 0.0121, 0.5673], ["O", 0.717, 0.6454, 0.7905], ["Mg", 0.525, 0.6712, 0.523], ["O", 0.2237, 0.3853, 0.6496], ["Mg", 0.5831, 0.1781, 0.7294], ["Mg", 0.3156, 0.5363, 0.5095], ["O", 0.8851, 0.3709, 0.7709], ["O", 0.4856, 0.4984, 0.8946], ["O", 0.6038, 0.864, 0.7801], ["Mg", 0.767, 0.0385, 0.8884], ["O", 0.6717, 0.25, 0.5676], ["O", 0.8441, 0.5007, 0.5592], ["Y", 0.062, 0.479, 0.5403], ["Y", 0.998, 0.8299, 0.5333], ["Mg", 0.4308, 0.0949, 0.6606], ["O", 0.0549, 0.6657, 0.5508], ["O", 0.6679, 0.4156, 0.8145], ["Y", 0.5193, 0.3655, 0.8491], ["Mg", 0.8734, 0.0764, 0.724], ["O", 0.8547, 0.9897, 0.9379], ["O", 0.1048, 0.3234, 0.8281], ["O", 0.4868, 0.5753, 0.6491], ["Y", 0.3616, 0.6324, 0.8532], ["O", 0.3611, 0.6985, 0.518], ["Y", 0.8695, 0.7809, 0.6535], ["Mg", 0.2328, 0.2175, 0.8392], ["O", 0.1651, 0.0672, 0.818], ["O", 0.955, 0.959, 0.6776], ["Mg", 0.472, 0.0825, 0.8136]]}, "structure_after_r2scan": {"lattice_angstrom": [[11.782, 0.0, 0.0], [0.0, 11.782, 0.0], [0.0, 0.0, 32.699]], "sites_fractional": [["Ga", 0.0206, 0.0094, 0.4444], ["In", 0.2123, 0.247, 0.4621], ["Ga", 0.0353, 0.5176, 0.4435], ["In", 0.2348, 0.7328, 0.4657], ["Ga", 0.496, 0.059, 0.4588], ["In", 0.7539, 0.269, 0.4546], ["Ga", 0.5244, 0.5298, 0.4467], ["In", 0.7375, 0.7627, 0.4489], ["As", 0.1232, 0.3715, 0.403], ["As", 0.3751, 0.1498, 0.4078], ["As", 0.1239, 0.8616, 0.4067], ["As", 0.3849, 0.6443, 0.4087], ["As", 0.6177, 0.3807, 0.4045], ["As", 0.8868, 0.1365, 0.4066], ["As", 0.6045, 0.9003, 0.4111], ["As", 0.8907, 0.6403, 0.4065], ["Ga", 0.0017, 0.2523, 0.3592], ["In", 0.2559, 0.0025, 0.3638], ["Ga", 0.0047, 0.7559, 0.3589], ["In", 0.26, 0.5072, 0.3618], ["Ga", 0.499, 0.2516, 0.3604], ["In", 0.7527, 0.0048, 0.3621], ["Ga", 0.503, 0.7579, 0.3618], ["In", 0.7571, 0.5065, 0.361], ["As", 0.1151, 0.125, 0.3153], ["As", 0.385, 0.375, 0.3153], ["As", 0.1151, 0.625, 0.3153], ["As", 0.385, 0.875, 0.3153], ["As", 0.6151, 0.125, 0.3153], ["As", 0.885, 0.375, 0.3153], ["As", 0.6151, 0.625, 0.3153], ["As", 0.885, 0.875, 0.3153], ["Ga", 0.0, 0.0, 0.2702], ["In", 0.25, 0.25, 0.2702], ["Ga", 0.0, 0.5, 0.2702], ["In", 0.25, 0.75, 0.2702], ["Ga", 0.5, 0.0, 0.2702], ["In", 0.75, 0.25, 0.2702], ["Ga", 0.5, 0.5, 0.2702], ["In", 0.75, 0.75, 0.2702], ["As", 0.1151, 0.375, 0.2252], ["As", 0.385, 0.125, 0.2252], ["As", 0.1151, 0.875, 0.2252], ["As", 0.385, 0.625, 0.2252], ["As", 0.6151, 0.375, 0.2252], ["As", 0.885, 0.125, 0.2252], ["As", 0.6151, 0.875, 0.2252], ["As", 0.885, 0.625, 0.2252], ["Ga", 0.0, 0.25, 0.1802], ["In", 0.25, 0.0, 0.1802], ["Ga", 0.0, 0.75, 0.1802], ["In", 0.25, 0.5, 0.1802], ["Ga", 0.5, 0.25, 0.1802], ["In", 0.75, 0.0, 0.1802], ["Ga", 0.5, 0.75, 0.1802], ["In", 0.75, 0.5, 0.1802], ["As", 0.1151, 0.125, 0.1351], ["As", 0.385, 0.375, 0.1351], ["As", 0.1151, 0.625, 0.1351], ["As", 0.385, 0.875, 0.1351], ["As", 0.6151, 0.125, 0.1351], ["As", 0.885, 0.375, 0.1351], ["As", 0.6151, 0.625, 0.1351], ["As", 0.885, 0.875, 0.1351], ["Ga", 0.9982, 0.0011, 0.09], ["In", 0.2521, 0.2461, 0.0877], ["Ga", 0.0, 0.4941, 0.0921], ["In", 0.2586, 0.7421, 0.0898], ["Ga", 0.4984, 0.0028, 0.0876], ["In", 0.7558, 0.2414, 0.0884], ["Ga", 0.499, 0.4983, 0.0889], ["In", 0.7437, 0.7569, 0.0886], ["As", 0.0857, 0.3499, 0.0472], ["As", 0.3874, 0.1234, 0.0386], ["As", 0.1286, 0.8816, 0.0496], ["As", 0.3751, 0.6039, 0.041], ["As", 0.6174, 0.3698, 0.0441], ["As", 0.8642, 0.0951, 0.0414], ["As", 0.6066, 0.8767, 0.039], ["As", 0.8844, 0.6192, 0.0494], ["Ga", 0.9877, 0.2082, 0.9977], ["In", 0.2476, 0.9925, 0.992], ["Ga", 0.0209, 0.7352, 0.0144], ["In", 0.2063, 0.4802, 0.0033], ["Ga", 0.5184, 0.2451, 0.9943], ["In", 0.7111, 0.0011, 0.9809], ["Ga", 0.5075, 0.7248, 0.9997], ["In", 0.7446, 0.511, 0.0029], ["O", 0.1622, 0.5664, 0.4743], ["Mg", 0.2864, 0.5136, 0.7752], ["O", 0.6214, 0.3605, 0.7283], ["O", 0.8704, 0.1173, 0.8614], ["Mg", 0.5045, 0.8529, 0.9008], ["Y", 0.2879, 0.321, 0.7064], ["Mg", 0.078, 0.6881, 0.6041], ["O", 0.5196, 0.7262, 0.8592], ["O", 0.2421, 0.6689, 0.6119], ["Y", 0.2286, 0.9608, 0.8808], ["O", 0.119, 0.295, 0.5167], ["O", 0.7534, 0.6673, 0.886], ["Y", 0.0524, 0.6985, 0.8424], ["Y", 0.9544, 0.9719, 0.8205], ["Y", 0.7448, 0.295, 0.927], ["Y", 0.026, 0.253, 0.7617], ["O", 0.9905, 0.6457, 0.9041], ["O", 0.6958, 0.3882, 0.5004], ["Mg", 0.8693, 0.531, 0.8886], ["Y", 0.7934, 0.304, 0.7053], ["O", 0.9415, 0.5469, 0.8291], ["Mg", 0.4121, 0.626, 0.7109], ["Mg", 0.0152, 0.9653, 0.9534], ["Mg", 0.2666, 0.7697, 0.5597], ["Mg", 0.9568, 0.9683, 0.6144], ["Mg", 0.603, 0.4826, 0.6788], ["Y", 0.4935, 0.111, 0.9123], ["Mg", 0.0332, 0.2883, 0.6442], ["O", 0.3898, 0.1364, 0.598], ["O", 0.4125, 0.9999, 0.502], ["O", 0.3793, 0.4679, 0.7296], ["Y", 0.1532, 0.7079, 0.9322], ["Mg", 0.6825, 0.7355, 0.8365], ["Y", 0.2783, 0.2593, 0.5607], ["O", 0.0942, 0.8626, 0.6008], ["O", 0.6384, 0.1647, 0.9679], ["Mg", 0.6414, 0.996, 0.6776], ["Y", 0.014, 0.1673, 0.551], ["O", 0.0985, 0.1073, 0.9772], ["O", 0.439, 0.237, 0.6812], ["Mg", 0.2204, 0.1975, 0.9446], ["O", 0.4639, 0.4892, 0.4981], ["O", 0.7234, 0.6159, 0.6469], ["O", 0.6966, 0.3686, 0.6477], ["O", 0.5858, 0.0582, 0.626], ["O", 0.6415, 0.2011, 0.8779], ["O", 0.9014, 0.1172, 0.7793], ["O", 0.3583, 0.2618, 0.5022], ["Y", 0.5633, 0.7116, 0.64], ["O", 0.8689, 0.0576, 0.5719], ["Mg", 0.469, 0.8861, 0.7328], ["O", 0.9643, 0.188, 0.7004], ["Mg", 0.7122, 0.0795, 0.5891], ["O", 0.4401, 0.3641, 0.5811], ["Mg", 0.224, 0.0259, 0.766], ["O", 0.1894, 0.0895, 0.5506], ["O", 0.0366, 0.8092, 0.7906], ["O", 0.8433, 0.3597, 0.8713], ["O", 0.9373, 0.9587, 0.4895], ["O", 0.2327, 0.7696, 0.8655], ["O", 0.3779, 0.6817, 0.7765], ["O", 0.6198, 0.145, 0.4791], ["O", 0.1749, 0.897, 0.9422], ["Y", 0.5538, 0.4914, 0.7709], ["O", 0.1741, 0.8433, 0.5131], ["O", 0.9741, 0.3258, 0.5879], ["Mg", 0.9726, 0.8402, 0.7349], ["O", 0.4039, 0.4607, 0.8161], ["O", 0.3862, 0.1926, 0.8446], ["Y", 0.872, 0.7971, 0.9115], ["Mg", 0.2105, 0.0066, 0.6008], ["O", 0.2302, 0.4561, 0.5589], ["Mg", 0.4509, 0.8126, 0.8117], ["Y", 0.2151, 0.7712, 0.766], ["O", 0.8059, 0.7522, 0.5097], ["O", 0.2366, 0.3563, 0.959], ["O", 0.7215, 0.1284, 0.7032], ["O", 0.9367, 0.4081, 0.6768], ["Mg", 0.3625, 0.4318, 0.9335], ["O", 0.0661, 0.113, 0.6219], ["O", 0.4264, 0.9587, 0.8631], ["O", 0.6588, 0.9641, 0.5481], ["O", 0.1928, 0.1698, 0.7352], ["O", 0.1458, 0.0827, 0.4652], ["Mg", 0.2393, 0.9982, 0.5042], ["O", 0.6244, 0.6331, 0.4745], ["O", 0.1828, 0.5895, 0.8131], ["Y", 0.5291, 0.3178, 0.5195], ["Y", 0.3143, 0.4946, 0.6162], ["O", 0.9197, 0.2577, 0.9491], ["Mg", 0.7868, 0.3196, 0.5476], ["O", 0.5028, 0.0269, 0.7078], ["O", 0.3309, 0.0668, 0.9395], ["O", 0.1405, 0.916, 0.7295], ["O", 0.7627, 0.8983, 0.8439], ["O", 0.0093, 0.8751, 0.8763], ["O", 0.9031, 0.6925, 0.718], ["O", 0.8556, 0.2115, 0.5085], ["Y", 0.7882, 0.5536, 0.5038], ["Y", 0.6017, 0.6099, 0.9193], ["O", 0.583, 0.6112, 0.7184], ["O", 0.9769, 0.6193, 0.6419], ["O", 0.8254, 0.9075, 0.756], ["O", 0.9707, 0.8053, 0.9676], ["O", 0.1292, 0.6364, 0.992], ["O", 0.4775, 0.7476, 0.9449], ["Y", 0.5433, 0.2597, 0.622], ["Y", 0.7586, 0.2268, 0.818], ["Y", 0.2584, 0.8109, 0.6578], ["Mg", 0.7186, 0.8098, 0.5584], ["Mg", 0.8022, 0.479, 0.8064], ["O", 0.6805, 0.8322, 0.6769], ["O", 0.6131, 0.9676, 0.9214], ["Y", 0.9903, 0.241, 0.884], ["O", 0.4673, 0.2905, 0.9419], ["O", 0.7465, 0.476, 0.9389], ["O", 0.1899, 0.6767, 0.7084], ["Y", 0.7789, 0.045, 0.5061], ["Mg", 0.696, 0.9604, 0.79], ["O", 0.5799, 0.725, 0.5719], ["O", 0.1269, 0.4287, 0.7498], ["Y", 0.035, 0.5578, 0.703], ["O", 0.6096, 0.1097, 0.7909], ["O", 0.8595, 0.8282, 0.5921], ["Y", 0.8396, 0.4844, 0.6254], ["O", 0.2708, 0.5692, 0.9162], ["O", 0.1527, 0.1541, 0.8929], ["Y", 0.7153, 0.7303, 0.7403], ["O", 0.42, 0.7821, 0.6866], ["O", 0.3589, 0.93, 0.7783], ["Mg", 0.0721, 0.4613, 0.8089], ["O", 0.9397, 0.4695, 0.484], ["Y", 0.0989, 0.0562, 0.6857], ["O", 0.6282, 0.6314, 0.9857], ["O", 0.3436, 0.8852, 0.5927], ["O", 0.2607, 0.9994, 0.6593], ["Y", 0.4739, 0.991, 0.5669], ["O", 0.7047, 0.6147, 0.7931], ["Mg", 0.5091, 0.6534, 0.5228], ["O", 0.2004, 0.3694, 0.6508], ["Mg", 0.5682, 0.1774, 0.7276], ["Mg", 0.2989, 0.5206, 0.5092], ["O", 0.8584, 0.3499, 0.7705], ["O", 0.4814, 0.4884, 0.8956], ["O", 0.5884, 0.8386, 0.7765], ["Mg", 0.7485, 0.0217, 0.8874], ["O", 0.6544, 0.2294, 0.5677], ["O", 0.8294, 0.4805, 0.5603], ["Y", 0.0432, 0.4579, 0.5408], ["Y", 0.9856, 0.8173, 0.5349], ["Mg", 0.4088, 0.0773, 0.6602], ["O", 0.0332, 0.6472, 0.5498], ["O", 0.6484, 0.3864, 0.8173], ["Y", 0.5034, 0.3423, 0.8546], ["Mg", 0.8582, 0.0513, 0.723], ["O", 0.8437, 0.9784, 0.9372], ["O", 0.0885, 0.3019, 0.8265], ["O", 0.4659, 0.5536, 0.6501], ["Y", 0.3499, 0.6099, 0.8592], ["O", 0.3462, 0.6814, 0.518], ["Y", 0.8492, 0.7614, 0.6542], ["Mg", 0.2148, 0.1948, 0.8399], ["O", 0.1535, 0.0416, 0.8197], ["O", 0.9398, 0.9365, 0.6777], ["Mg", 0.4564, 0.0607, 0.8152]]}, "definitions": "The barrier for holes is the channel's valence edge less the insulator's, and that for electrons is the insulator's conduction edge less the channel's. By our own rule, the glass's valence edge passes over one filled level for every 20 anions, which in oxides usually puts it 0.2 to 0.7 eV under the highest, and with nitrogen can put it further. Its conduction edge passes over up to as many empty levels that are spread over fewer than ten atoms.", "run_times": ["r²SCAN and HSE06 on the channel's crystal in our DFT code (8 atoms): 279 s on 16 vCPUs (AMD EPYC).", "melt, quench and vibrations of the glass with PET-MAD, 6 runs (108 atoms): 1,428 to 1,977 s each on 4 vCPUs (AMD EPYC).", "r²SCAN relaxation of the glass in our DFT code, 6 runs (108 atoms): 84 to 479 s each on 16 vCPUs (AMD EPYC, Intel Xeon).", "levels of the glass in our DFT code, once with HSE06 and twice with dielectric-dependent PBE0, 6 runs (108 atoms): 195 to 563 s each on 16 vCPUs (AMD EPYC, Intel Xeon).", "melt and quench of the insulator on the channel with PET-MAD, 10 runs (253 atoms): 1,013 to 1,316 s each on 16 vCPUs (AMD EPYC).", "r²SCAN relaxation of the stack in our DFT code, 10 runs (253 atoms): 282 to 669 s each on 16 vCPUs (AMD EPYC, Intel Xeon)."]}